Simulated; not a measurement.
{"formula": "Sn3Sb4", "space_group": "R-3m", "property": "band gap", "method": {"name": "HSE06, without phonons or spin–orbit coupling, but for the values that name the coupling", "program": "dft", "known_error": "In our tests HSE06 closed several narrow gaps, of up to 0.3 eV, and an optical one of 0.75 eV. A zero can also be false where the real crystal has a lower symmetry."}, "structure": {"cell": {"a": 4.355, "c": 74.679}, "sites": [["Sn", "6c", 0, 0, 0.1048], ["Sn", "6c", 0, 0, 0.32], ["Sn", "6c", 0, 0, 0.3925], ["Sb", "6c", 0, 0, 0.0347], ["Sb", "6c", 0, 0, 0.1805], ["Sb", "6c", 0, 0, 0.2499], ["Sb", "6c", 0, 0, 0.4651]], "relaxed_in": "r²SCAN+rVV10", "starting_structure": "a calculated one, made by putting other elements into a structure from the Materials Project or the Crystallography Open Database and relaxing it with the learned potential PET-OMat"}, "values": {"band_gap_eV": 0.0, "band_gap_with_spin_orbit_eV": 0.0}, "ground_state": {"method": "r²SCAN+rVV10", "program": "dft", "energy_above_hull_meV_per_atom": 19, "band_gap_eV": 0.0, "band_gap_with_spin_orbit_eV": 0.0, "magnetic_order": "none"}, "notes_on_the_results": {"notes": ["When HSE06 is made self-consistent with spin–orbit coupling, there is still no gap."]}, "run_times": {"this_property": ["HSE06 single point with band energies (14 atoms, 49 k-points, bands at 10 k-points): 68 s on 16 vCPUs (AMD EPYC).", "r²SCAN+SOC single point with band energies (14 atoms, 64 k-points, with a search for the band edges over many further k-points): 56 s on 16 vCPUs (AMD EPYC).", "HSE06+SOC single point with band energies (14 atoms, 49 k-points, bands at 3 k-points): 9.3 min on 16 vCPUs (AMD EPYC).", "r²SCAN single point (14 atoms, 49 k-points): 16 s on 4 vCPUs (Intel Xeon).", "r²SCAN single point (14 atoms, 289 k-points): 10 s on 16 vCPUs (Intel Xeon).", "r²SCAN single point with band energies (14 atoms, 169 k-points, bands at 60 k-points): 11 s on 16 vCPUs (AMD EPYC).", "Together these used 3.1 vCPU-hours."]}}